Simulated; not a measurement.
{"formula": "Rb2ScPu3O12", "space_group": "C2/m", "property": "relaxed structure and formation energy", "method": {"name": "r²SCAN+U (U = 1 eV on Pu)", "program": "dft", "known_error": "On 18 oxides and halides of Np and Pu in our tests, each left out of the fit of its elements' energies, it missed measured formation enthalpies by 0.04 eV per atom on average, but, partly against estimated enthalpies, it put some halides 0.05 to 0.27 too low."}, "notes": ["A learned potential took the relaxation's first steps, and DFT finished it. No distortion of lower symmetry was looked for, except any that an order of spins or orbitals brings, so the crystal may be unstable against one.", "The values with spin–orbit coupling rest on a further run, with no atom moved and the spins started along c. All the others leave it out.", "The hull is built from a list of measured and predicted phases of these elements, in the same method. Most of those were relaxed by a learned potential and then loosely by DFT, which in a few left the potential's cell as it was.", "The energies of the metals with a U, and of O₂, F₂ and Cl₂, each have a shift that is fitted to measured formation enthalpies.", "The density takes Pu's mass number as 244.", "A label such as Pu1 counts that element's sites, in the structure's order.", "The formation energy is relative to bcc Rb, hcp Sc (ferromagnetic in r²SCAN, unlike the real metal; the moments lower that metal by about 40 meV per Sc atom), Pu's fitted energy and O₂'s fitted energy.", "Our list of phases has no other structure of this formula, so none was compared.", "The moments on plutonium are the spins alone, without the orbital moment, which opposes the spin and is usually as large or larger. The real moments on plutonium, and their order, may be quite different, or they may vanish.", "Plutonium has no stable isotope, so this crystal is radioactive.", "Its gap is called direct or indirect in the zone of the magnetic cell, which is twice as large as the crystal's primitive cell and folds its bands.", "The formation energy isn't corrected for spin–orbit coupling.", "In our tests on NpO₂ and PuO₂, the gap in r²SCAN+U was 0.9 to 1.4 eV too narrow (against the measured gaps in McCleskey et al., J. Appl. Phys. 113, 013515, 2013).", "With spin–orbit coupling a gap in r²SCAN+U is usually too narrow, so it needn't be nearer the real one than the gap without.", "r²SCAN+U can choose the wrong magnetic order, or give one to a crystal that really has none.", "With a U, an order of the f orbitals can distort a crystal far more than it really does."], "caution": "Some of these results are doubtful; see the notes after them.", "structure": {"cell": {"a": 12.807, "b": 7.928, "c": 7.425, "beta": 121.74}, "sites": [["Rb", "4i", 0.3796, 0, 0.6653], ["Sc", "2a", 0, 0, 0], ["Pu", "2c", 0, 0, 0.5], ["Pu", "4e", 0.25, 0.25, 0], ["O", "4i", 0.0683, 0, 0.3302], ["O", "4i", 0.3156, 0, 0.0443], ["O", "8j", 0.124, 0.1906, 0.0572], ["O", "8j", 0.138, 0.2067, 0.6989]], "relaxed_in": "r²SCAN+U (U = 1 eV on Pu)", "before_relaxation": {"source": "a calculated one from the Alexandria database", "space_group": "R-3m", "cell": {"a": 7.889, "c": 18.113}, "sites": [["Rb", "6c", 0, 0, 0.3697], ["Sc", "3a", 0, 0, 0], ["Pu", "9d", 0.5, 0, 0.5], ["O", "18h", 0.1269, 0.8731, 0.1913], ["O", "18h", 0.1288, 0.8712, 0.9361]]}}, "values": {"formation_energy_eV_per_atom": -2.621, "energy_above_hull_meV_per_atom": 101, "band_gap_eV": 1.26, "gap_is_direct": true, "least_direct_gap_eV": 1.26, "density_g_per_cm3": 5.91, "volume_Å3_per_atom": 17.81, "magnetic_order": "antiferromagnetic", "kind_of_order_is_decided_in_this_method": true, "net_moment_μB_per_formula_unit": 0.0, "band_gap_with_spin_orbit_eV": 0.92, "dimensions_of_bonding": 3, "is_polar": false, "nearest_neighbours_Å": {"Pu–O": 1.87, "Sc–O": 2.07, "Rb–O": 3.22}, "neighbours": {"Rb": "9 O at 3.22 to 3.62 Å [4 more O at 3.83 to 3.94 Å]", "Sc": "6 O (4 at 2.07 and 2 at 2.13 Å) [ScO₆ octahedron, angles 86 to 94°]", "Pu1": "6 O (2 at 1.87 and 4 at 2.29 Å, the nearest two 180° apart) [PuO₆ octahedron, uneven bonds]", "Pu2": "6 O (2 at 1.93, 2 at 1.95 and 2 at 2.11 Å) [PuO₆ octahedron]", "O1 and O3": "1 Pu at 1.87 to 1.93 Å, 1 Sc at 2.07 to 2.13 Å and 1 Rb at 3.22 to 3.41 Å", "O2": "2 Pu at 2.11 Å (140° apart) and 2 Rb at 3.32 Å", "O4": "2 Pu at 1.95 and 2.29 Å (136° apart) and 2 Rb at 3.48 and 3.62 Å"}, "shortest_distances_of_other_pairs_Å": {"Sc–Pu": 3.71, "Pu–Pu": 3.93}, "lowest_mixture_of_other_formulas": [{"formula": "Rb2Pu2O7", "space_group": "P-1", "share_of_atoms": 0.611, "formation_energy_eV_per_atom": -2.572, "structure_is_by_analogy": true}, {"formula": "PuO2", "space_group": "Fm-3m", "share_of_atoms": 0.167, "formation_energy_eV_per_atom": -3.613, "structure_is_from": "the Materials Project"}, {"formula": "Sc2O3", "space_group": "Ia-3", "share_of_atoms": 0.139, "formation_energy_eV_per_atom": -3.946, "structure_is_from": "the Materials Project"}, {"formula": "O2", "share_of_atoms": 0.083}], "energy_above_that_mixture_meV_per_atom": 101}, "notes_on_the_results": {"notes": ["The crystal's relaxation began in space group R-3m with 18 atoms in the primitive cell, and didn't keep that symmetry.", "Through its 6 O, Sc shares corners with 6 Pu. Through its 6 O, each Pu shares corners with 2 Sc and 4 Pu (Pu–O–Pu 136 to 140°). That count leaves out Rb.", "Occupations of the f shells' natural orbitals, out of 1 for each spin, with U = 1 eV on Pu: Pu1, majority 0.99, 0.98, 0.97, 0.60, 0.25, 0.23, 0.09 and minority 0.37, 0.17, 0.16, 0.07, 0.05, 0.03, 0.00; Pu2, majority 0.99, 0.56, 0.55, 0.39, 0.25, 0.23, 0.22 and minority 0.41, 0.39, 0.27, 0.21, 0.19 × 2, 0.00. These 5f orbitals are found without spin–orbit coupling, which would mix them, so the real states are combinations of them.", "The electrons with a U may settle in several states, and this is the lowest that a search found in this cell. The orbitals with a U have less symmetry than the starting structure, and the atoms were free to follow.", "Its band edges weren't searched for again with spin–orbit coupling, so its gap with that may be too wide."]}, "run_times": {"relaxation_and_ground_state": ["The learned potential PET-OMat, first guess at the structure, which DFT may not use (18 atoms): 10 s on 4 vCPUs (AMD EPYC).", "r²SCAN+U single point, 16 runs (18 atoms): from 35 s (24 k-points, spin-polarised, light settings) to 2.6 min (3×3×3 k-mesh, spin-polarised) on 4 vCPUs, summing to 19 min.", "r²SCAN+U single point, 14 runs (spin-polarised): from 20 s (36 atoms, 15 k-points, light settings) to 2.1 min (36 atoms, 72 k-points) on 16 vCPUs, summing to 11 min.", "r²SCAN+U search for the lowest filling of the orbitals, 3 runs (spin-polarised, light settings): from 64 s (36 atoms, 4 k-points) to 4.9 min (18 atoms, 2×2×2 k-mesh) on 4 vCPUs, summing to 9.5 min.", "r²SCAN+U relaxation, 5 runs (18 atoms): from 1.8 min (5×5×5 k-mesh, 3 steps) to 6.3 min (4×4×4 k-mesh, spin-polarised, 12 steps) on 16 vCPUs (Intel Xeon), summing to 17 min.", "r²SCAN+U single point with band energies, 3 runs (36 atoms, spin-polarised): from 53 s (15 k-points, bands at 8 k-points) to 2.5 min (72 k-points, bands at 22 k-points) on 16 vCPUs (Intel Xeon), summing to 5.8 min.", "r²SCAN+U+SOC single point with band energies (36 atoms, 15 k-points, bands at 8 k-points): 12 min on 16 vCPUs (Intel Xeon).", "Together these used 14 vCPU-hours."]}}